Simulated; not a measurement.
{"formula": "V6CrRu5", "space_group": "Immm", "property": "relaxed structure and formation energy", "method": {"name": "r²SCAN", "program": "dft", "known_error": "On magnetic metals in our tests, it missed measured formation enthalpies by 0.08 eV per atom and volumes by 2% on average. Its competing phases and elements may have used any of our builds. Put on one zero, their energies agreed within 0.13 meV per atom in nine of ten, but about one magnetic run in fifty ended in another state."}, "notes": ["A learned potential took the relaxation's first steps, and DFT finished it. No distortion of lower symmetry was looked for, except any that an order of spins or orbitals brings, so the crystal may be unstable against one.", "The hull is built from a list of measured and predicted phases of these elements, in the same method. Most of those were relaxed by a learned potential and then loosely by DFT, which in a few left the potential's cell as it was.", "In our tests the cohesive energies of 22 transition metals missed by 0.4 eV per atom on average, and a compound carries its elements' errors in proportion.", "The states at the Fermi level are averaged over about 0.1 eV.", "A label such as V1 counts that element's sites, in the structure's order.", "The formation energy is relative to bcc V, antiferromagnetic bcc Cr and hcp Ru.", "Our list of phases has no other structure of this formula, so none was compared.", "r²SCAN puts the magnetic metals Cr, Fe and Co too low in energy beside many of their compounds, so one that has been made can seem unstable, most of all where that element is among its competing phases. In our tests, the formation energies of CoSb, Co₂P, Zr₂Co, HfCo₂, FeGe, FeSi and Cr₃Si lay about 0.1 to 0.2 eV per atom above measured ones, but those of Pt's alloys with Cr or Fe (CrPt₃, FePt, FePt₃ and Fe₃Pt) lay about as far below.", "r²SCAN can give a metal moments that are too large, or that the real one lacks, and can choose the wrong order."], "values": {"formation_energy_eV_per_atom": -0.309, "energy_above_hull_meV_per_atom": 5, "cohesive_energy_eV_per_atom": 5.56, "band_gap_eV": 0.0, "states_at_fermi_level_per_eV_per_atom": 0.86, "unenhanced_sommerfeld_coefficient_mJ_per_K2_per_mol_of_atoms": 2.03, "density_g_per_cm3": 9.0, "volume_Å3_per_atom": 13.27, "magnetic_order": "ferrimagnetic", "kind_of_order_is_decided_in_this_method": true, "net_moment_μB_per_formula_unit": 3.15, "dimensions_of_bonding": 3, "is_polar": false, "nearest_neighbours_Å": {"V–Cr": 2.52, "V–Ru": 2.56}, "neighbours": {"V1": "2 Cr at 2.56 Å, 6 Ru (2 at 2.59, 2 at 2.60 and 2 at 2.63 Å) and 6 V (1 at 2.90, 4 at 2.94 and 1 at 3.07 Å)", "V2": "1 Cr at 2.52 Å, 7 Ru (3 at 2.56, 3 at 2.60 and 1 at 2.62 Å) and 6 V at 2.92 to 3.06 Å", "Cr": "8 V (4 at 2.52 and 4 at 2.56 Å) and 6 Ru (2 at 2.98 and 4 at 3.01 Å)", "Ru1": "8 V (4 at 2.56 and 4 at 2.60 Å), 2 Cr at 2.98 Å and 4 Ru at 3.00 Å", "Ru2": "8 V (4 at 2.56, 2 at 2.59 and 2 at 2.62 Å), 4 Ru (2 at 2.95 and 2 at 2.98 Å) and 2 Cr at 3.01 Å", "Ru3": "8 V (6 at 2.60 and 2 at 2.63 Å) and 6 Ru (2 at 2.95, 2 at 2.98 and 2 at 3.00 Å)"}, "lowest_mixture_of_other_formulas": [{"formula": "V5Ru3", "space_group": "Cmmm", "share_of_atoms": 0.625, "formation_energy_eV_per_atom": -0.367, "structure_is_from": "Alexandria"}, {"formula": "V3Ru5", "space_group": "Pbam", "share_of_atoms": 0.292, "formation_energy_eV_per_atom": -0.29, "structure_is_by_analogy": true}, {"formula": "Cr", "share_of_atoms": 0.083}], "energy_above_that_mixture_meV_per_atom": 5}, "structure": {"cell": {"a": 4.21, "b": 5.964, "c": 12.68}, "sites": [["V", "4g", 0, 0.2429, 0], ["V", "8l", 0, 0.2548, 0.3378], ["Cr", "2b", 0, 0.5, 0.5], ["Ru", "2c", 0.5, 0.5, 0], ["Ru", "4i", 0, 0, 0.1694], ["Ru", "4j", 0.5, 0, 0.3319]], "relaxed_in": "r²SCAN", "before_relaxation": {"source": "a calculated one from the Alexandria database", "space_group": "Immm", "cell": {"a": 4.225, "b": 5.992, "c": 12.716}, "sites": [["V", "4g", 0, 0.2374, 0], ["V", "8l", 0, 0.2576, 0.3399], ["Cr", "2b", 0, 0.5, 0.5], ["Ru", "2c", 0.5, 0.5, 0], ["Ru", "4i", 0, 0, 0.1714], ["Ru", "4j", 0.5, 0, 0.3332]]}}, "notes_on_the_results": {"notes": ["The relaxed crystal is itself among the listed phases, one from Alexandria."]}, "run_times": {"relaxation_and_ground_state": ["The learned potential PET-OMat, first guess at the structure, which DFT may not use (12 atoms): 9 s on 4 vCPUs (Intel Xeon).", "r²SCAN single point, 2 runs (12 atoms, spin-polarised): 72 s (64 k-points) and 2.6 min (192 k-points, light settings) on 4 vCPUs (Intel Xeon).", "r²SCAN single point, 4 runs (spin-polarised, light settings): from 61 s to 4.5 min (both of those: 24 atoms, 120 k-points) on 16 vCPUs (Intel Xeon), summing to 9.2 min.", "r²SCAN relaxation, 3 runs (12 atoms, spin-polarised): from 18 s (243 k-points, 6 steps) to 65 s (192 k-points, 7 steps) on 16 vCPUs (Intel Xeon), summing to 1.9 min.", "r²SCAN single point, 17 runs (12 atoms, light settings): from 17 s (192 k-points) to 49 s (200 k-points, spin-polarised) on 4 vCPUs (Intel Xeon), summing to 9.5 min.", "r²SCAN single point, 20 runs (spin-polarised): from 14 s (24 atoms, 96 k-points, light settings) to 58 s (24 atoms, 120 k-points, light settings) on 16 vCPUs (Intel Xeon), summing to 8.9 min.", "r²SCAN single point with band energies (12 atoms, 540 k-points, bands at 233 k-points, spin-polarised): 42 s on 16 vCPUs (Intel Xeon).", "Together these used 6.4 vCPU-hours."]}}